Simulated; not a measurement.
{"formula": "BaMg5Sn2", "space_group": "Immm", "property": "Mössbauer parameters", "of": {"nucleus": "119Sn"}, "method": {"name": "r²SCAN", "program": "dft", "known_error": "In our tests its isomer shifts missed 27 measured ones by 0.12 mm/s on average, and its splittings were typically a quarter off, and too large for tin(II)."}, "notes": ["The parameters are for atoms at rest. Velocities are for the γ ray of 23.87 keV. The splitting has the sign of eQVzz, for the excited level's tabulated quadrupole moment Q of −132 mb (Stone, IAEA, INDC(NDS)-0833, 2021).", "The isomer shift is against CaSnO₃ or SnO₂, from the density at the nucleus by a straight line that is fitted to the measured shifts of 27 sites. How well it ranks similar crystals hasn't been tested.", "Spin–orbit coupling is left out, which can move the gradients at and beside Sn. In our tests it moved some heavy elements' by next to nothing, and Bi's in Bi₂Se₃ by over half."], "structure": {"cell": {"a": 4.615, "b": 8.453, "c": 11.25}, "sites": [["Ba", "2a", 0, 0, 0], ["Mg", "2d", 0.5, 0, 0.5], ["Mg", "8l", 0, 0.1808, 0.3565], ["Sn", "4j", 0.5, 0, 0.2448]], "relaxed_in": "r²SCAN", "starting_structure": "a calculated one from the Alexandria database"}, "values": {"sites": {"Sn": {"isomer_shift_mm_per_s": 1.88, "quadrupole_splitting_mm_per_s": 0.24, "Vzz_1e21_V_per_m2": -2.86, "asymmetry": 0.09, "Vzz_axis": "along a"}}}, "ground_state": {"method": "r²SCAN", "program": "dft", "energy_above_hull_meV_per_atom": 23, "magnetic_order": "none"}, "notes_on_the_results": {"notes": ["By Löwdin's projections, Sn's valence shell holds 1.65 s and 4.22 p electrons, of which the p orbital along the axis of Vzz holds 1.43 electrons, and the two across it 1.39 each on average. These counts move charge from anions to cations, so they compare only between sites with like neighbours, and to about 0.03 electron. In our tests an imbalance of under 0.2 electron followed the gradient poorly. In a few test crystals an s electron was worth about +3.6 mm/s of shift, and a p electron −0.4."]}, "run_times": {"this_property": ["r²SCAN single point with electric field gradients, 2 runs (8 atoms): 11 s (864 k-points) and 17 s (2,160 k-points) on 16 vCPUs (AMD EPYC).", "r²SCAN single point (8 atoms, 432 k-points): 20 s on 4 vCPUs (AMD EPYC).", "Together these used 8.8 vCPU-minutes."]}}